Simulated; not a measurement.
{"formula": "SnSe2", "space_group": "P-3m1", "property": "Raman spectrum", "method": {"name": "harmonic modes at Γ, from force constants by displacements in r²SCAN+rVV10, and Born charges and Raman tensors by perturbation theory in r²SCAN, with Placzek's formula for a powder's areas at 532 nm and 300 K, off resonance", "program": "The DFT code, with our own scripts for the modes, their symmetries and their areas", "known_error": "In our tests on 40 insulators, half of 110 measured Raman lines were met within 1.4%, and nine in ten within 7%."}, "notes": ["Strongest means of largest area. Widths aren't calculated, and a narrow line may stand taller.", "The values leave out spin–orbit coupling."], "caution": "Some of these results are doubtful; see the notes after them.", "structure": {"cell": {"a": 3.825, "c": 6.233}, "sites": [["Sn", "1a", 0, 0, 0], ["Se", "2d", "1/3", "2/3", 0.2529]], "relaxed_in": "r²SCAN+rVV10", "starting_structure": "a measured one from the Crystallography Open Database"}, "values": {"lines_allowed_by_symmetry": 2, "strongest_line_cm-1": null, "strongest_line_percent_of_area": null, "strongest_line_efficiency_1e-9_per_cm_per_sr": null, "total_efficiency_1e-9_per_cm_per_sr": null, "lines": [{"frequency_cm-1": 122, "symmetry": "Eg", "area_percent_of_strongest": null, "kinetic_energy_and_motion": "Se 100%"}, {"frequency_cm-1": 190, "symmetry": "A1g", "area_percent_of_strongest": null, "kinetic_energy_and_motion": "Se 100%"}], "optical_modes_by_where_symmetry_allows_them": {"Raman": "A1g + Eg", "infrared": "A2u + Eu"}, "mean_electronic_permittivity": 9.21}, "measured": ["Measured: electronic permittivity 9.4 (along c, infrared reflectivity).", "Measured: electronic permittivity 10.7 (in the basal plane)."], "ground_state": {"method": "r²SCAN+rVV10", "program": "dft", "energy_above_hull_meV_per_atom": 0, "magnetic_order": "none"}, "notes_on_the_results": {"notes": ["The program's own bound on the numerical error of the Raman tensors, in r²SCAN, stayed over a quarter of their largest entry on the meshes that were tried. That happens where the bands are light and the gap is narrow, and here the gap on the k-mesh is about 1.0 eV. So the lines' areas are unsettled, and nothing that rests on them counts as a value.", "By the unsettled areas, the line of largest area, at 190 cm⁻¹ and of symmetry A1g, has an efficiency of 23474 × 10⁻⁹ per cm and steradian, and 98% of the area of all the lines. Together, they have 23991 in the same unit.", "The Raman tensors hadn't settled with the k-points and the real-space grids. The DFT code bounds their error by 33% of the largest entry, and a strength goes as their square.", "With a least direct gap of only 1.45 eV in r²SCAN+rVV10, the Raman strengths are rough, and in our test a gap of 1.2 eV gave ZnO the wrong strongest line. They grow fast as a gap narrows, so any error in the gap shows in them, and a laser of 2.33 eV that is near the real gap, or above it, gives other strengths, by resonance.", "A separate calculation of its harmonic spectrum, by frozen waves, found no imaginary mode at its own wavevectors.", "The remaining notes are on the crystal's structure and ground state.", "At its size, the gap in r²SCAN+rVV10 is typically 20 to 40% too narrow, by our tests, and can be under half the real one."]}, "run_times": {"this_property": ["r²SCAN+rVV10 finite-difference Γ-point phonons with their ground state (3 atoms, 320 k-points): 13 s on 16 vCPUs (AMD EPYC).", "r²SCAN DFPT permittivity and Born charges with their ground state (3 atoms, 320 k-points, 1,568-point k-mesh for the field's response in a reduced basis): 5.7 min on 4 vCPUs (Intel Xeon).", "r²SCAN DFPT Raman tensors and χ⁽²⁾ with their ground state, 2 runs (3 atoms, 1,568-point k-mesh for the field's response in a reduced basis): 7.3 min (144 k-points) and 7.7 min (320 k-points) on 16 vCPUs (AMD EPYC).", "Together these used 4.4 vCPU-hours."]}}